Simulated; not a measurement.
{"formula": "LaCuSnSe2S", "space_group": "Cmcm", "property": "Mössbauer parameters", "of": {"nucleus": "119Sn"}, "method": {"name": "r²SCAN", "program": "dft", "known_error": "In our tests its isomer shifts missed 27 measured ones by 0.12 mm/s on average, and its splittings were typically a quarter off, and too large for tin(II)."}, "notes": ["The parameters are for atoms at rest. Velocities are for the γ ray of 23.87 keV. The splitting has the sign of eQVzz, for the excited level's tabulated quadrupole moment Q of −132 mb (Stone, IAEA, INDC(NDS)-0833, 2021).", "The isomer shift is against CaSnO₃ or SnO₂, from the density at the nucleus by a straight line that is fitted to the measured shifts of 27 sites. How well it ranks similar crystals hasn't been tested.", "Spin–orbit coupling is left out, which can move the gradients at and beside Sn. In our tests it moved some heavy elements' by next to nothing, and Bi's in Bi₂Se₃ by over half.", "The remaining notes are on the crystal's structure and ground state.", "r²SCAN puts Cu's and Ag's filled d levels too high, so such a compound's gap is typically 0.6 to 1.1 eV too narrow, and can close."], "values": {"sites": {"Sn": {"isomer_shift_mm_per_s": 3.97, "quadrupole_splitting_mm_per_s": 0.36, "Vzz_1e21_V_per_m2": -4.08, "asymmetry": 0.64, "Vzz_axis": "along a"}}}, "structure": {"cell": {"a": 4.076, "b": 13.313, "c": 10.915}, "sites": [["La", "4a", 0, 0, 0], ["Cu", "4c", 0, 0.4748, 0.25], ["Sn", "4c", 0, 0.7529, 0.25], ["Se", "8f", 0, 0.3504, 0.0823], ["S", "4c", 0, 0.0709, 0.25]], "relaxed_in": "r²SCAN", "starting_structure": "a calculated one from the Open Quantum Materials Database"}, "ground_state": {"method": "r²SCAN", "program": "dft", "energy_above_hull_meV_per_atom": 120, "magnetic_order": "none"}, "notes_on_the_results": {"notes": ["By Löwdin's projections, Sn's valence shell holds 1.93 s and 1.53 p electrons, of which the p orbital along the axis of Vzz holds 0.54 electrons, and the two across it 0.50 each on average. These counts move charge from anions to cations, so they compare only between sites with like neighbours, and to about 0.03 electron. In our tests an imbalance of under 0.2 electron followed the gradient poorly. In a few test crystals an s electron was worth about +3.6 mm/s of shift, and a p electron −0.4."]}, "run_times": {"this_property": ["r²SCAN single point with electric field gradients (12 atoms, 144 k-points): 23 s on 4 vCPUs (AMD EPYC).", "r²SCAN single point (12 atoms, 144 k-points): 33 s on 4 vCPUs (AMD EPYC).", "Together these used 3.7 vCPU-minutes."]}}